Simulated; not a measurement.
{"formula": "Ta2Nb5", "space_group": "R-3m", "property": "plasma frequency and Fermi velocity", "method": {"name": "r²SCAN", "program": "The DFT code and BoltzTraP2 26.3.1", "known_error": "In our tests on 28 metals, its plasma frequencies missed the measured ones by 13% in the median and were mostly too high, most of all in the magnets Fe and FeSn, at 1.7 and 2.6 times the measured."}, "notes": ["BoltzTraP2 interpolated the bands from 10432 irreducible k-points. The sums over the Fermi surface are at 300 K, without spin–orbit coupling. The plasma frequency is Drude's, unscreened. All electrons are taken to have one mean free path λ, which isn't calculated. Correlations that make electrons heavier are left out."], "values": {"plasma_frequency_eV": 7.65, "rms_fermi_velocity_1e5_m_per_s": 5.52, "resistivity_times_mean_free_path_1e-16_ohm_m2": 5.02, "lowest_plasma_frequency_eV": 7.65, "highest_plasma_frequency_eV": 7.66, "resistivity_times_mean_free_path_along_best_axis_1e-16_ohm_m2": 5.01, "resistivity_times_mean_free_path_along_worst_axis_1e-16_ohm_m2": 5.04}, "structure": {"cell": {"a": 4.668, "c": 20.055}, "sites": [["Ta", "6c", 0, 0, 0.1426], ["Nb", "3a", 0, 0, 0], ["Nb", "6c", 0, 0, 0.2848], ["Nb", "6c", 0, 0, 0.4292]], "relaxed_in": "r²SCAN", "starting_structure": "a calculated one from the Alexandria database"}, "ground_state": {"method": "r²SCAN", "program": "dft", "energy_above_hull_meV_per_atom": 4, "magnetic_order": "none"}, "notes_on_the_results": {"notes": ["The plasma frequency is 7.65 eV in the ab plane and 7.66 along c, with a root mean square of 7.65. On their own k-mesh, these sums have 1.33 states per eV and atom at the Fermi level.", "The resistivity times λ is 5.01 × 10⁻¹⁶ Ω m² in the ab plane and 5.04 along c, with a harmonic mean of 5.02."]}, "run_times": {"this_property": ["r²SCAN single point with band energies, 2 runs (7 atoms, 392 k-points): 14 s (bands at 72 k-points) and 19 s (bands at 168 k-points) on 4 vCPUs (AMD EPYC).", "r²SCAN single point with band energies, 15 runs (7 atoms, 392 k-points): from 10 s (bands at 512 k-points) to 22 s (bands at 1,738 k-points) on 16 vCPUs (AMD EPYC), summing to 4.1 min.", "BoltzTraP2, band interpolation and Boltzmann transport, 4 runs (7 atoms): from 6 s (8 bands, 72 irreducible k-points) to 26 s (9 bands, 1,175 irreducible k-points) on 4 vCPUs (AMD EPYC), summing to 57 s.", "BoltzTraP2, band interpolation and Boltzmann transport, 2 runs (7 atoms, 9 bands): 50 s (3,598 irreducible k-points) and 12 min (10,432 irreducible k-points) on 32 vCPUs (AMD EPYC).", "Together these used 8.2 vCPU-hours."]}}